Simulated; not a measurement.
{"formula": "Nb3Ge", "space_group": "Pm-3n", "property": "dilute substitutional solute", "of": {"solute": "As"}, "method": {"name": "r²SCAN supercell, relaxed in a fixed cell and corrected for its strain", "program": "dft", "known_error": "In pure non-magnetic metals, plain r²SCAN missed 22 measured heats of solution by 0.13 eV on average and up to 0.5, 32 changes of volume by 0.6 Å³ and up to 3.8, with transition metals' the worst, and 18 bindings with a vacancy by 0.07 eV and up to 0.2, and all three heats at saturation were 0.3 to 0.7 eV too high; no compound was checked; no magnet was checked in this functional."}, "notes": ["One atom of As took the place of one of Ge or Nb in a ferromagnetic supercell of 64 atoms that repeats every 10.3 Å, and the atoms were relaxed in the fixed cell. Each of two unlike sites was calculated.", "The remaining notes are on the crystal's structure and ground state.", "A real form can lie above another if it is made at high pressure or temperature. DFT can also misrank two forms, as r²SCAN puts rutile above anatase, and hcp Co above bcc."], "caution": "The crystal's structure or ground state is in some doubt; see the notes after the results.", "values": {"replaces": "Ge", "heat_of_solution_from_its_element_eV": -1.92, "chemical_potential_of_the_replaced_atom_for_that_heat_from_its_element_eV": -1.53, "heat_of_solution_at_saturation_eV": 0.11, "change_of_volume_Å3_per_solute_atom": -0.7}, "structure": {"cell": {"a": 5.147}, "sites": [["Nb", "6c", 0.25, 0, 0.5], ["Ge", "2a", 0, 0, 0]], "relaxed_in": "r²SCAN", "starting_structure": "a calculated one from the Materials Project"}, "ground_state": {"method": "r²SCAN", "program": "dft", "energy_above_hull_meV_per_atom": 50, "magnetic_order": "ferromagnetic", "kind_of_order_is_decided_in_this_method": false}, "notes_on_the_results": {"notes": ["Its heat of solution on Ge is −1.92 eV, counted from black As (space group Cmce, not its usual form), so dissolving it gives off heat. By these energies the host lies above a mixture of other phases, and so can't grow in equilibrium. The conditions that those would set stand in for its growth, with a chemical potential, counted from the element at 0 K, of −1.53 eV for Ge. The heat would be −0.35 eV on Nb. At saturation the heat on Ge is 0.11 eV, with chemical potentials, counted from the elements at 0 K, of −2.03 eV for As and −1.53 eV for Ge, in equilibrium with elemental Nb, solid Nb₂Ge from Alexandria and solid Nb₃As from the Materials Project. That heat depends on how stable solid Nb₂Ge really is, for which only a predicted structure was used. The higher the heat at saturation, the less dissolves. The host lies 50 meV per atom above its competing phases of other formulas, and is taken as level with them for the chemical potentials, which is a convention: setting them by the host and some of those phases could move a heat by many times that much.", "With the As on Ge, relaxing moves the nearest atoms: 12 Nb by under 0.01 Å. The As stays on the site, and as nearest neighbours has 12 Nb at 2.87 Å. By the cell's stress and the host's bulk modulus, each atom of As would shrink the crystal by 0.7 Å³, or 4% of a mean atom's volume. This state has no moments, and no run started with one on the solute.", "On Nb the As would change the volume by +0.1 Å³, and has 2 Nb at 2.55 Å and 4 Ge at 3.05 Å.", "No site between the atoms was calculated. Each cell was relaxed again after the As had been pushed 0.3 Å off its place, so that no symmetry could hold it. That gained no more than 0.02 eV. A lower form may still have been missed. Zero-point motion and the entropy of vibrations are left out.", "The remaining notes are on the crystal's structure and ground state.", "Another structure of this formula, one from the Materials Project in space group P4_2/n, lies 42 meV per atom below the crystal.", "The magnetic order is undecided, since the lowest states are too close to rank with confidence. DFT often gives a metal weak moments that the real one lacks, so this one's may not be real."]}, "run_times": {"this_property": ["Choice of a supercell: 3 s on 16 vCPUs (AMD EPYC).", "r²SCAN single point, 2 runs (8 atoms, 1,024 k-points, spin-polarised): 19 to 21 s each on 4 vCPUs (AMD EPYC).", "r²SCAN single point, 4 runs (8 atoms, 1,024 k-points, spin-polarised): 31 to 42 s each on 4 vCPUs (AMD EPYC), summing to 2.3 min.", "r²SCAN single point, 2 runs (64 atoms, 128 k-points): 51 s to 2.1 min each on 16 vCPUs (AMD EPYC).", "r²SCAN relaxation in a fixed cell, 10 runs (64 atoms, 3×3×3 k-mesh): from 46 s (spin-polarised, 3 steps) to 3.2 min (8 steps) on 16 vCPUs, summing to 20 min.", "Together these used 6.4 vCPU-hours.", "Its runs, timed or not, include those on the perfect crystal, but not any shared ones behind its elements' energies and its competing phases."]}}